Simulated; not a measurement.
{"formula": "CsBiHgTe3", "space_group": "Cmcm", "property": "electric field gradients and quadrupole couplings", "method": {"name": "r²SCAN+rVV10", "program": "dft", "known_error": "These runs use's own PAW data, which differ from the ground state's."}, "notes": ["Spin–orbit coupling is left out, which can move the gradients at and beside Bi, Hg and Te. In our tests it moved some heavy elements' by next to nothing, and Bi's in Bi₂Se₃ by over half.", "We haven't compared a gradient at Hg with measurement, so the known error doesn't cover it.", "The remaining notes are on the crystal's structure and ground state.", "The ground state's two gaps alone don't show whether spin–orbit coupling has inverted the bands.", "Without spin–orbit coupling, the gap in r²SCAN+rVV10 of a compound of Pb, Bi or Po can be far wider than the real one, as it is in PbTe and Bi₂Te₃.", "With spin–orbit coupling a gap in r²SCAN+rVV10 is usually too narrow, unless the bands are inverted, so it needn't be nearer the real one than the gap without."], "caution": "Some of these results are doubtful; see the notes after them.", "values": {"sites": {"Cs": {"Vzz_1e21_V_per_m2": 3.16, "asymmetry": 0.09, "isotope": "133Cs", "quadrupole_coupling_size_MHz": 0.262, "highest_NQR_line_MHz": 0.056}, "Bi": {"Vzz_1e21_V_per_m2": 13.2, "asymmetry": 0.17, "Vzz_axis": "along c", "isotope": "209Bi", "quadrupole_coupling_size_MHz": 134, "highest_NQR_line_MHz": 22.3}, "Hg": {"Vzz_1e21_V_per_m2": -12.5, "asymmetry": 0.66, "isotope": "201Hg", "quadrupole_coupling_size_MHz": 117, "highest_NQR_line_MHz": 62.8}, "Te1": {"Vzz_1e21_V_per_m2": 16.8, "asymmetry": 0.35}, "Te2": {"Vzz_1e21_V_per_m2": 14.8, "asymmetry": 0.83}}}, "structure": {"cell": {"a": 4.577, "b": 16.435, "c": 11.883}, "sites": [["Cs", "4c", 0, 0.2509, 0.25], ["Bi", "4a", 0, 0, 0], ["Hg", "4c", 0, 0.5495, 0.25], ["Te", "4c", 0, 0.9383, 0.25], ["Te", "8f", 0, 0.3705, 0.5408]], "relaxed_in": "r²SCAN+rVV10", "starting_structure": "a calculated one, made by putting other elements into a structure from the Materials Project or the Crystallography Open Database and relaxing it with the learned potential PET-OMat"}, "ground_state": {"method": "r²SCAN+rVV10", "program": "dft", "energy_above_hull_meV_per_atom": 0, "magnetic_order": "none"}, "notes_on_the_results": {"notes": ["The gradients are for atoms at rest. Vzz is the tensor's principal value of largest size. A coupling is the size of eQVzz/h, for the isotope's tabulated quadrupole moment Q (Stone, IAEA, INDC(NDS)-0833, 2021, and for Bi arXiv:2503.19488). A site's number counts its element's sites in the structure's order.", "By Löwdin's projections in the DFT code, Bi's p orbital along the axis of Vzz holds 0.82 electrons, and the two across it 0.86 each on average. These counts move charge from anions to cations, so they compare only between sites with like neighbours, and to about 0.03 electron. In our tests an imbalance of under 0.2 electron followed the gradient poorly.", "Where the asymmetry is near 1, Vzz's sign and axis say little."]}, "run_times": {"this_property": ["r²SCAN+rVV10 single point with electric field gradients (12 atoms, 96 k-points): 22 s on 4 vCPUs (Intel Xeon).", "r²SCAN+rVV10 single point (12 atoms, 96 k-points): 66 s on 4 vCPUs (Intel Xeon).", "Together these used 5.9 vCPU-minutes."]}}